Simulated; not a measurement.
{"formula": "C22H36CoN6O12", "space_group": "P-1", "property": "effective masses", "method": {"name": "r²SCAN+rVV10 without spin–orbit coupling or phonons, as the bare bands' conductivity masses, averaged over each edge's carriers at 300 K", "program": "The DFT code and BoltzTraP2 26.3.1"}, "notes": ["A carrier's mass is the harmonic mean over directions.", "The distance to the next band is the least at one k-point, among the states within 0.1 eV of the edge.", "A density-of-states mass is that of one band with both spins which would hold as many carriers.", "The moments are held in their order, which a real crystal may have lost at 300 K. Another order, even of nearly the same energy, can halve or double a heavy mass.", "Values are capped at 50 mₑ. A heavier mass is only rough, and the interpolation's noise can make it far too light.", "Coordinates of k are in the reciprocal axes of the conventional cell.", "The remaining notes are on the crystal's structure and ground state.", "Without a U, the gap in r²SCAN+rVV10 of a compound with moments on an open d shell can be several times too narrow.", "r²SCAN+rVV10 can choose the wrong magnetic order, or give one to a crystal that really has none."], "caution": "Some of these results are doubtful; see the notes after them.", "structure": {"cell": {"a": 7.074, "b": 9.198, "c": 10.976, "alpha": 75.36, "beta": 84.54, "gamma": 68.43}, "sites": [["N", "2i", 0.1409, 0.7531, 0.0466], ["N", "2i", 0.3094, 0.493, 0.1051], ["N", "2i", 0.3815, 0.0171, 0.6297], ["H", "2i", 0.0097, 0.6431, 0.3414], ["H", "2i", 0.0736, 0.5986, 0.7761], ["H", "2i", 0.0641, 0.0929, 0.6303], ["H", "2i", 0.101, 0.5648, 0.5645], ["H", "2i", 0.198, 0.7174, 0.4947], ["H", "2i", 0.18, 0.1067, 0.4783], ["H", "2i", 0.1934, 0.9156, 0.5773], ["H", "2i", 0.2051, 0.4549, 0.3661], ["H", "2i", 0.2565, 0.7789, 0.2558], ["H", "2i", 0.3105, 0.1019, 0.9383], ["H", "2i", 0.3239, 0.2415, 0.6705], ["H", "2i", 0.3609, 0.515, 0.5296], ["H", "2i", 0.3926, 0.9134, 0.9551], ["H", "2i", 0.4032, 0.3842, 0.1622], ["H", "2i", 0.3798, 0.115, 0.2509], ["H", "2i", 0.4265, 0.2224, 0.5176], ["H", "2i", 0.4578, 0.5899, 0.2819], ["H", "2i", 0.4172, 0.8758, 0.3469], ["Co", "1a", 0, 0, 0], ["C", "2i", 0.0143, 0.7877, 0.8409], ["C", "2i", 0.1299, 0.6828, 0.9527], ["C", "2i", 0.1704, 0.5812, 0.366], ["C", "2i", 0.1936, 0.0345, 0.575], ["C", "2i", 0.2097, 0.5954, 0.4955], ["C", "2i", 0.2348, 0.5188, 0.9884], ["C", "2i", 0.251, 0.6352, 0.1378], ["C", "2i", 0.2641, 0.3893, 0.924], ["C", "2i", 0.2952, 0.651, 0.2618], ["C", "2i", 0.4302, 0.1601, 0.6168], ["C", "2i", 0.4875, 0.8804, 0.7081], ["O", "2i", 0.0077, 0.2751, 0.248], ["O", "2i", 0.0632, 0.0656, 0.165], ["O", "2i", 0.1832, 0.4306, 0.8165], ["O", "2i", 0.2774, 0.0115, 0.9242], ["O", "2i", 0.3638, 0.2473, 0.9803], ["O", "2i", 0.446, 0.7561, 0.7327]], "relaxed_in": "r²SCAN+rVV10", "starting_structure": "a measured one from the Crystallography Open Database"}, "values": {"electron_mass_mₑ": "over 50", "electron_masses_by_direction_mₑ": {"at 8° from b": "over 50", "at 8° from the normal to the bc plane": "over 50", "normal to the ab plane": "over 50"}, "electron_density_of_states_mass_mₑ": 13, "effective_density_of_conduction_states_at_300_K_per_cm3": 1.2e+21, "conduction_bottom_at": "zone-boundary point k = (0, 0.5, 0)", "distance_to_the_next_conduction_band_of_its_spin_eV": 0.21, "distance_to_the_conduction_bottom_of_the_other_spin_eV": 0.22, "hole_mass_mₑ": "over 50", "hole_masses_by_direction_mₑ": {"along b": 24, "normal to the bc plane": "over 50", "normal to the ab plane": "over 50"}, "hole_density_of_states_mass_mₑ": 9.1, "effective_density_of_valence_states_at_300_K_per_cm3": 6.9e+20, "valence_top_at": "zone-boundary point k = (0, 0.5, 0)", "distance_to_the_next_valence_band_of_its_spin_eV": 0.13, "distance_to_the_valence_top_of_the_other_spin_eV": 0.38}, "ground_state": {"method": "r²SCAN+rVV10", "program": "dft", "energy_above_hull_meV_per_atom": 123, "magnetic_order": "ferromagnetic", "kind_of_order_is_decided_in_this_method": false}, "notes_on_the_results": {"notes": ["Electrons, whose edge lies at the zone-boundary point k = (0, 0.5, 0): 330 mₑ at 8° from b, 1100 at 8° from the normal to the bc plane and 26000 normal to the ab plane, with a harmonic mean of 760. Their density-of-states mass, that of one band with both spins which would hold as many carriers as all their valleys do, is 13.2 mₑ. At the edge's own wavevector, the next band of its spin lies 0.35 eV higher. Among the states within 0.1 eV of the edge, that vertical distance falls to about 0.21 eV. The other spin's edge lies about 0.22 eV higher.", "Holes, whose edge lies at the zone-boundary point k = (0, 0.5, 0): 24.4 mₑ along b, 160 normal to the bc plane and 22000 normal to the ab plane, with a harmonic mean of 64. Their density-of-states mass, that of one band with both spins which would hold as many carriers as all their valleys do, is 9.13 mₑ. At the edge's own wavevector, the next band of its spin lies 0.18 eV lower. Among the states within 0.1 eV of the edge, that vertical distance falls to about 0.13 eV. The other spin's edge lies about 0.38 eV lower.", "HSE06 puts the conduction bottom at zone-boundary point k = (0, 0, 0.5), so the electrons' masses may differ from these.", "HSE06 puts the valence top at zone-boundary point k = (0.5, 0.5, 0.5), so the holes' masses may differ from these.", "The gap of these bands, 1.95 eV, is well under HSE06's, 3.95, but HSE06 can overstate the gaps of such compounds, so either may be the nearer.", "The remaining notes are on the crystal's structure and ground state.", "Its volume ends 8% smaller than in the measured structure from which it began. The calculation leaves out thermal and zero-point expansion.", "The magnetic order is undecided, since the lowest states are too close to rank with confidence. The spins lie 7.1 Å or more apart and hardly couple, so they would be paramagnetic at all but the lowest temperatures."], "on_the_method": {"known_error": "We have no test on magnets or on crystals of molecules or on bands as narrow as its electrons' and holes', whose masses depend strongly on the functional, and whose real carriers often hop as small polarons."}}, "run_times": {"this_property": ["r²SCAN+rVV10 single point with band energies, 4 runs (77 atoms, 72 k-points, spin-polarised): from 2.8 min (bands at 31 k-points) to 6.7 min (bands at 320 k-points) on 16 vCPUs (Intel Xeon), summing to 17 min.", "BoltzTraP2, band interpolation and Boltzmann transport (77 atoms, 6 bands, 57 irreducible k-points): 2 s on 4 vCPUs (Intel Xeon).", "Together these used 4.4 vCPU-hours."]}}